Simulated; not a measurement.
{"material": "amorphous Y₀.₈Hf₀.₂O₀.₉₇N₀.₄₂ on GaN", "family": "amorphous insulators on GaN and silicon carbide", "design": {"channel": "GaN", "host": "Y", "guest": "Hf", "share": 0.2, "nitrogen": 0.3}, "what": "one periodic stack of amorphous Y₀.₈Hf₀.₂O₀.₉₇N₀.₄₂ and GaN(0001), with two interfaces", "formula": "Ga120Hf9Y36H18N142O48", "method": "Quenched from the melt with the learned potential PET-MAD, and partly relaxed in r²SCAN with the channel's inner planes held. The barriers use this stack's line-up, HSE06 edges for the channel, and dielectric-dependent PBE0 edges for the vibrating glass. The channel is two mirrored halves, whose backs are capped with hydrogen and face each other across a gap.", "check_against_measurements": {"summary": "Barriers for holes were compared with 18 photoemission values from three groups, mostly of simple oxides on GaN. A change of insulator within one group's values was 0.63 eV off, against 1.03 eV for predicting no change, but among the metal oxides alone it was hardly better than predicting no change. Barriers for electrons failed the same check (1.6 eV off, no better than no change), and oxynitrides, the interface's own dipole and the other properties are unchecked.", "properties": {"barrier for holes": {"bar": "missed, with an error in a change of 0.63 eV, where 0.5 was allowed and predicting no change gives 1.03", "least_change_taken_as_resolved": "0.65 eV"}}, "failed": {"barrier for electrons": "an error in a change of 1.63 eV, against a bar of 0.50 and 1.60 for predicting no change"}}, "known_limit": "Against 12 measured cases on GaN and SiC, ten of this method's conduction edges were within about 0.8 eV, as often high as low. MgO's was about 3 eV too low, and that of an oxide of Al and Ti 1.5 eV too high. So a change in the barrier for electrons between insulators was no better than predicting none.", "caveats": ["By our own rule, a cell is partly crystallised if its cations' strongest Bragg peak is over half a perfect crystal's. Glassy ones have 0.15 to 0.4 of it, and some lie between.", "The hybrid's gaps of these glasses can miss those of real films by about 2 eV either way. Silica's is 9.9 eV against a measured 8.9 (Afanas'ev and Stesmans, 2000), and MgO's barriers on GaN are 2.3 eV for holes and 0.1 for electrons, against a measured 1.2 and 2.8 (Supardan and colleagues, 2019)."], "quench_ps": 13.8, "partly_crystallised": false, "strongest_bragg_peak_of_the_cations": 0.342, "barriers_ev": {"electrons": 0.879, "holes": -0.08}, "r2scan_gap_at_one_k_point_ev": 1.514, "largest_force_left_ev_angstrom": 0.1, "structure_from_learned_potential": {"lattice_angstrom": [[9.567, 5.524, 0.0], [-9.567, 5.524, 0.0], [0.0, 0.0, 47.749]], "sites_fractional": [["Ga", 0.0078, 0.5013, 0.5889], ["Ga", 0.1526, 0.8253, 0.5898], ["Ga", 0.0064, 0.0162, 0.5898], ["Ga", 0.1697, 0.3388, 0.5809], ["Ga", 0.3423, 0.6847, 0.592], ["Ga", 0.3421, 0.1673, 0.5875], ["Ga", 0.4855, 0.4908, 0.5896], ["Ga", 0.6775, 0.8312, 0.5912], ["Ga", 0.5023, 0.0023, 0.5809], ["Ga", 0.6735, 0.3506, 0.589], ["Ga", 0.8357, 0.6677, 0.5799], ["Ga", 0.818, 0.1569, 0.5931], ["N", 0.171, 0.6698, 0.575], ["N", 0.3271, 0.9917, 0.5743], ["N", 0.1757, 0.1723, 0.5738], ["N", 0.3325, 0.5126, 0.5739], ["N", 0.5134, 0.8383, 0.5746], ["N", 0.5016, 0.3362, 0.5735], ["N", 0.6599, 0.6586, 0.5751], ["N", 0.8343, 0.002, 0.5761], ["N", 0.6664, 0.1769, 0.5744], ["N", 0.8453, 0.5048, 0.5726], ["N", 0.9978, 0.8447, 0.5734], ["N", 0.9928, 0.3248, 0.5757], ["Ga", 0.1678, 0.6671, 0.5342], ["Ga", 0.331, 0.9985, 0.5328], ["Ga", 0.1675, 0.1657, 0.5326], ["Ga", 0.335, 0.5036, 0.5329], ["Ga", 0.5014, 0.8317, 0.5332], ["Ga", 0.5006, 0.334, 0.5333], ["Ga", 0.6637, 0.6658, 0.5332], ["Ga", 0.8332, 0.0003, 0.5347], ["Ga", 0.6688, 0.1698, 0.5332], ["Ga", 0.8348, 0.4988, 0.5321], ["Ga", 0.0019, 0.8367, 0.5325], ["Ga", 0.9967, 0.3318, 0.5336], ["N", 0.0, 0.5, 0.5198], ["N", 0.1667, 0.8333, 0.5198], ["N", 0.0, 0.0, 0.5198], ["N", 0.1667, 0.3333, 0.5198], ["N", 0.3333, 0.6667, 0.5198], ["N", 0.3333, 0.1667, 0.5198], ["N", 0.5, 0.5, 0.5198], ["N", 0.6667, 0.8333, 0.5198], ["N", 0.5, 0.0, 0.5198], ["N", 0.6667, 0.3333, 0.5198], ["N", 0.8333, 0.6667, 0.5198], ["N", 0.8333, 0.1667, 0.5198], ["Ga", 0.0, 0.5, 0.4788], ["Ga", 0.1667, 0.8333, 0.4788], ["Ga", 0.0, 0.0, 0.4788], ["Ga", 0.1667, 0.3333, 0.4788], ["Ga", 0.3333, 0.6667, 0.4788], ["Ga", 0.3333, 0.1667, 0.4788], ["Ga", 0.5, 0.5, 0.4788], ["Ga", 0.6667, 0.8333, 0.4788], ["Ga", 0.5, 0.0, 0.4788], ["Ga", 0.6667, 0.3333, 0.4788], ["Ga", 0.8333, 0.6667, 0.4788], ["Ga", 0.8333, 0.1667, 0.4788], ["N", 0.1667, 0.6667, 0.4654], ["N", 0.3333, 1.0, 0.4654], ["N", 0.1667, 0.1667, 0.4654], ["N", 0.3333, 0.5, 0.4654], ["N", 0.5, 0.8333, 0.4654], ["N", 0.5, 0.3333, 0.4654], ["N", 0.6667, 0.6667, 0.4654], ["N", 0.8333, 1.0, 0.4654], ["N", 0.6667, 0.1667, 0.4654], ["N", 0.8333, 0.5, 0.4654], ["N", 0.0, 0.8333, 0.4654], ["N", 1.0, 0.3333, 0.4654], ["Ga", 0.1667, 0.6667, 0.4244], ["Ga", 0.3333, 1.0, 0.4244], ["Ga", 0.1667, 0.1667, 0.4244], ["Ga", 0.3333, 0.5, 0.4244], ["Ga", 0.5, 0.8333, 0.4244], ["Ga", 0.5, 0.3333, 0.4244], ["Ga", 0.6667, 0.6667, 0.4244], ["Ga", 0.8333, 1.0, 0.4244], ["Ga", 0.6667, 0.1667, 0.4244], ["Ga", 0.8333, 0.5, 0.4244], ["Ga", 0.0, 0.8333, 0.4244], ["Ga", 1.0, 0.3333, 0.4244], ["N", 0.0, 0.5, 0.411], ["N", 0.1667, 0.8333, 0.411], ["N", 0.0, 0.0, 0.411], ["N", 0.1667, 0.3333, 0.411], ["N", 0.3333, 0.6667, 0.411], ["N", 0.3333, 0.1667, 0.411], ["N", 0.5, 0.5, 0.411], ["N", 0.6667, 0.8333, 0.411], ["N", 0.5, 0.0, 0.411], ["N", 0.6667, 0.3333, 0.411], ["N", 0.8333, 0.6667, 0.411], ["N", 0.8333, 0.1667, 0.411], ["Ga", 0.0, 0.5, 0.37], ["Ga", 0.1667, 0.8333, 0.37], ["Ga", 0.0, 0.0, 0.37], ["Ga", 0.1667, 0.3333, 0.37], ["Ga", 0.3333, 0.6667, 0.37], ["Ga", 0.3333, 0.1667, 0.37], ["Ga", 0.5, 0.5, 0.37], ["Ga", 0.6667, 0.8333, 0.37], ["Ga", 0.5, 0.0, 0.37], ["Ga", 0.6667, 0.3333, 0.37], ["Ga", 0.8333, 0.6667, 0.37], ["Ga", 0.8333, 0.1667, 0.37], ["N", 0.1667, 0.6667, 0.3566], ["N", 0.3333, 1.0, 0.3566], ["N", 0.1667, 0.1667, 0.3566], ["N", 0.3333, 0.5, 0.3566], ["N", 0.5, 0.8333, 0.3566], ["N", 0.5, 0.3333, 0.3566], ["N", 0.6667, 0.6667, 0.3566], ["N", 0.8333, 1.0, 0.3566], ["N", 0.6667, 0.1667, 0.3566], ["N", 0.8333, 0.5, 0.3566], ["N", 0.0, 0.8333, 0.3566], ["N", 1.0, 0.3333, 0.3566], ["H", 0.3333, 1.0, 0.3353], ["H", 0.1667, 0.1667, 0.3353], ["H", 0.3333, 0.5, 0.3353], ["H", 0.5, 0.8333, 0.3353], ["H", 0.6667, 0.6667, 0.3353], ["H", 0.6667, 0.1667, 0.3353], ["H", 0.8333, 0.5, 0.3353], ["H", 0.0, 0.8333, 0.3353], ["H", 1.0, 0.3333, 0.3353], ["Ga", 0.0087, 0.5029, 0.0027], ["Ga", 0.1634, 0.8286, 0.0006], ["Ga", 0.9976, 0.999, 0.0069], ["Ga", 0.1585, 0.3325, 0.9971], ["Ga", 0.3567, 0.6793, 0.9994], ["Ga", 0.3365, 0.1669, 0.9966], ["Ga", 0.4877, 0.4871, 0.0008], ["Ga", 0.638, 0.8153, 0.9974], ["Ga", 0.4968, 0.0066, 0.9973], ["Ga", 0.6855, 0.3387, 0.9976], ["Ga", 0.8216, 0.6755, 0.998], ["Ga", 0.8226, 0.1505, 0.001], ["N", 0.1783, 0.67, 0.0133], ["N", 0.327, 0.9994, 0.0128], ["N", 0.1672, 0.1693, 0.0116], ["N", 0.3237, 0.4962, 0.0132], ["N", 0.5021, 0.8491, 0.0157], ["N", 0.5068, 0.3286, 0.0122], ["N", 0.6524, 0.6599, 0.0135], ["N", 0.8219, 0.9828, 0.0132], ["N", 0.6664, 0.1674, 0.0134], ["N", 0.841, 0.5127, 0.0122], ["N", 0.9968, 0.8309, 0.0136], ["N", 0.9918, 0.3247, 0.0131], ["Ga", 0.1698, 0.6679, 0.0544], ["Ga", 0.3338, 0.0004, 0.0536], ["Ga", 0.1697, 0.1695, 0.0542], ["Ga", 0.3318, 0.5, 0.0541], ["Ga", 0.5005, 0.8358, 0.0551], ["Ga", 0.5016, 0.3323, 0.0534], ["Ga", 0.6649, 0.6664, 0.0541], ["Ga", 0.8294, 0.9971, 0.0549], ["Ga", 0.6653, 0.1664, 0.054], ["Ga", 0.8332, 0.5013, 0.0537], ["Ga", 0.9996, 0.8309, 0.055], ["Ga", 0.9993, 0.3317, 0.0543], ["N", 0.0, 0.5, 0.0678], ["N", 0.1667, 0.8333, 0.0678], ["N", 0.0, 0.0, 0.0678], ["N", 0.1667, 0.3333, 0.0678], ["N", 0.3333, 0.6667, 0.0678], ["N", 0.3333, 0.1667, 0.0678], ["N", 0.5, 0.5, 0.0678], ["N", 0.6667, 0.8333, 0.0678], ["N", 0.5, 0.0, 0.0678], ["N", 0.6667, 0.3333, 0.0678], ["N", 0.8333, 0.6667, 0.0678], ["N", 0.8333, 0.1667, 0.0678], ["Ga", 0.0, 0.5, 0.1088], ["Ga", 0.1667, 0.8333, 0.1088], ["Ga", 0.0, 0.0, 0.1088], ["Ga", 0.1667, 0.3333, 0.1088], ["Ga", 0.3333, 0.6667, 0.1088], ["Ga", 0.3333, 0.1667, 0.1088], ["Ga", 0.5, 0.5, 0.1088], ["Ga", 0.6667, 0.8333, 0.1088], ["Ga", 0.5, 0.0, 0.1088], ["Ga", 0.6667, 0.3333, 0.1088], ["Ga", 0.8333, 0.6667, 0.1088], ["Ga", 0.8333, 0.1667, 0.1088], ["N", 0.1667, 0.6667, 0.1222], ["N", 0.3333, 1.0, 0.1222], ["N", 0.1667, 0.1667, 0.1222], ["N", 0.3333, 0.5, 0.1222], ["N", 0.5, 0.8333, 0.1222], ["N", 0.5, 0.3333, 0.1222], ["N", 0.6667, 0.6667, 0.1222], ["N", 0.8333, 1.0, 0.1222], ["N", 0.6667, 0.1667, 0.1222], ["N", 0.8333, 0.5, 0.1222], ["N", 0.0, 0.8333, 0.1222], ["N", 1.0, 0.3333, 0.1222], ["Ga", 0.1667, 0.6667, 0.1632], ["Ga", 0.3333, 1.0, 0.1632], ["Ga", 0.1667, 0.1667, 0.1632], ["Ga", 0.3333, 0.5, 0.1632], ["Ga", 0.5, 0.8333, 0.1632], ["Ga", 0.5, 0.3333, 0.1632], ["Ga", 0.6667, 0.6667, 0.1632], ["Ga", 0.8333, 1.0, 0.1632], ["Ga", 0.6667, 0.1667, 0.1632], ["Ga", 0.8333, 0.5, 0.1632], ["Ga", 0.0, 0.8333, 0.1632], ["Ga", 1.0, 0.3333, 0.1632], ["N", 0.0, 0.5, 0.1766], ["N", 0.1667, 0.8333, 0.1766], ["N", 0.0, 0.0, 0.1766], ["N", 0.1667, 0.3333, 0.1766], ["N", 0.3333, 0.6667, 0.1766], ["N", 0.3333, 0.1667, 0.1766], ["N", 0.5, 0.5, 0.1766], ["N", 0.6667, 0.8333, 0.1766], ["N", 0.5, 0.0, 0.1766], ["N", 0.6667, 0.3333, 0.1766], ["N", 0.8333, 0.6667, 0.1766], ["N", 0.8333, 0.1667, 0.1766], ["Ga", 0.0, 0.5, 0.2176], ["Ga", 0.1667, 0.8333, 0.2176], ["Ga", 0.0, 0.0, 0.2176], ["Ga", 0.1667, 0.3333, 0.2176], ["Ga", 0.3333, 0.6667, 0.2176], ["Ga", 0.3333, 0.1667, 0.2176], ["Ga", 0.5, 0.5, 0.2176], ["Ga", 0.6667, 0.8333, 0.2176], ["Ga", 0.5, 0.0, 0.2176], ["Ga", 0.6667, 0.3333, 0.2176], ["Ga", 0.8333, 0.6667, 0.2176], ["Ga", 0.8333, 0.1667, 0.2176], ["N", 0.1667, 0.6667, 0.231], ["N", 0.3333, 1.0, 0.231], ["N", 0.1667, 0.1667, 0.231], ["N", 0.3333, 0.5, 0.231], ["N", 0.5, 0.8333, 0.231], ["N", 0.5, 0.3333, 0.231], ["N", 0.6667, 0.6667, 0.231], ["N", 0.8333, 1.0, 0.231], ["N", 0.6667, 0.1667, 0.231], ["N", 0.8333, 0.5, 0.231], ["N", 0.0, 0.8333, 0.231], ["N", 1.0, 0.3333, 0.231], ["H", 0.3333, 1.0, 0.2523], ["H", 0.1667, 0.1667, 0.2523], ["H", 0.3333, 0.5, 0.2523], ["H", 0.5, 0.8333, 0.2523], ["H", 0.6667, 0.6667, 0.2523], ["H", 0.6667, 0.1667, 0.2523], ["H", 0.8333, 0.5, 0.2523], ["H", 0.0, 0.8333, 0.2523], ["H", 1.0, 0.3333, 0.2523], ["O", 0.0224, 0.3653, 0.8468], ["Y", 0.2257, 0.4663, 0.8722], ["Y", 0.8333, 0.3354, 0.6517], ["O", 0.4362, 0.4429, 0.9642], ["Y", 0.41, 0.4354, 0.7084], ["O", 0.7532, 0.1342, 0.8223], ["O", 0.9182, 0.6718, 0.904], ["O", 0.9324, 0.0911, 0.7116], ["O", 0.0163, 0.2748, 0.6662], ["Y", 0.4822, 0.2869, 0.8728], ["N", 0.3381, 0.1614, 0.9567], ["O", 0.5762, 0.2131, 0.6686], ["Y", 0.676, 0.2888, 0.8176], ["N", 0.035, 0.4533, 0.9091], ["N", 0.4062, 0.4394, 0.6266], ["Y", 0.97, 0.5464, 0.876], ["O", 0.7931, 0.175, 0.9136], ["N", 0.8198, 0.3095, 0.708], ["Y", 0.2877, 0.3081, 0.9321], ["O", 0.5225, 0.1188, 0.7852], ["N", 0.3819, 0.7499, 0.63], ["N", 0.89, 0.0122, 0.8639], ["N", 0.1341, 0.6872, 0.7366], ["Y", 0.902, 0.8455, 0.9222], ["Y", 0.0066, 0.7704, 0.711], ["N", 0.6049, 0.5122, 0.6781], ["N", 0.3074, 0.2452, 0.6763], ["Y", 0.8877, 0.9285, 0.8141], ["Y", 0.5072, 0.6678, 0.6543], ["Hf", 0.5165, 0.3434, 0.6476], ["O", 0.4859, 0.9973, 0.7272], ["O", 0.1878, 0.6782, 0.8609], ["Hf", 0.5602, 0.8655, 0.7208], ["Y", 0.9687, 0.2966, 0.8015], ["O", 0.6782, 0.8991, 0.7547], ["Y", 0.5667, 0.6153, 0.9367], ["O", 0.1396, 0.8045, 0.9612], ["Y", 0.5234, 0.9863, 0.6513], ["O", 0.3478, 0.5324, 0.9135], ["Y", 0.8478, 0.003, 0.6608], ["O", 0.3259, 0.0726, 0.8585], ["Hf", 0.6915, 0.87, 0.87], ["O", 0.773, 0.7035, 0.7966], ["O", 0.079, 0.9658, 0.8306], ["Y", 0.2568, 0.5828, 0.7493], ["Y", 0.2758, 0.0075, 0.8146], ["O", 0.5242, 0.385, 0.915], ["Y", 0.5783, 0.9436, 0.7992], ["O", 0.0459, 0.0841, 0.6274], ["Y", 0.1656, 0.9931, 0.6497], ["Y", 0.9708, 0.6017, 0.7718], ["O", 0.3915, 0.7787, 0.7744], ["Y", 0.1667, 0.6808, 0.6517], ["O", 0.7446, 0.3509, 0.8623], ["O", 0.0269, 0.4855, 0.627], ["O", 0.0422, 0.5093, 0.9642], ["O", 0.7141, 0.7959, 0.6287], ["Hf", 0.9244, 0.3044, 0.9428], ["O", 0.1353, 0.9915, 0.9134], ["O", 0.951, 0.8704, 0.6724], ["O", 0.3064, 0.9225, 0.6697], ["Y", 0.7126, 0.7066, 0.7549], ["Y", 0.2562, 0.6803, 0.8172], ["O", 0.1524, 0.7931, 0.7946], ["Hf", 0.7349, 0.4522, 0.7034], ["O", 0.3682, 0.1504, 0.625], ["N", 0.9135, 0.5761, 0.6781], ["O", 0.1757, 0.3629, 0.7304], ["O", 0.254, 0.1015, 0.7743], ["Y", 0.8384, 0.667, 0.6471], ["N", 0.6913, 0.8077, 0.9098], ["Y", 0.4497, 0.2968, 0.7745], ["O", 0.2641, 0.2855, 0.8815], ["Y", 0.2422, 0.6189, 0.937], ["O", 0.1169, 0.3124, 0.9575], ["N", 0.704, 0.427, 0.6257], ["N", 0.6194, 0.8914, 0.6798], ["N", 0.7498, 0.1159, 0.6306], ["Y", 0.8289, 0.1996, 0.8691], ["Hf", 0.5432, 0.2368, 0.9402], ["Y", 0.2799, 0.895, 0.7551], ["O", 0.6023, 0.9797, 0.8789], ["O", 0.8152, 0.1088, 0.9631], ["Hf", 0.2823, 0.9636, 0.9381], ["O", 0.313, 0.8194, 0.9158], ["Hf", 0.2255, 0.3332, 0.6519], ["O", 0.8133, 0.5884, 0.7348], ["Y", 0.3987, 0.1153, 0.7011], ["O", 0.4617, 0.1152, 0.9057], ["N", 0.0761, 0.7874, 0.6264], ["Y", 0.0656, 0.0701, 0.7469], ["Y", 0.903, 0.5789, 0.9453], ["O", 0.6462, 0.8134, 0.8279], ["O", 0.1953, 0.9845, 0.7213], ["N", 0.4882, 0.7358, 0.9645], ["Y", 0.6771, 0.2164, 0.747], ["O", 0.4581, 0.6575, 0.7219], ["N", 0.8031, 0.7011, 0.9588], ["Y", 0.5427, 0.5705, 0.8154], ["O", 0.1208, 0.5128, 0.7865], ["O", 0.3599, 0.5654, 0.8361], ["Hf", 0.9935, 0.2858, 0.7072], ["O", 0.9355, 0.8525, 0.747], ["Y", 0.6292, 0.9721, 0.9336], ["Y", 0.1207, 0.0661, 0.8711], ["O", 0.3026, 0.5029, 0.675], ["N", 0.5092, 0.3519, 0.8223], ["O", 0.4931, 0.5164, 0.7709], ["N", 0.7463, 0.3497, 0.9572], ["O", 0.4076, 0.9029, 0.828], ["N", 0.5415, 0.3082, 0.7297], ["Y", 0.3796, 0.9153, 0.8743], ["N", 0.4898, 0.0311, 0.9578], ["O", 0.9734, 0.1112, 0.7853], ["N", 0.8205, 0.3661, 0.7813]]}, "structure_after_r2scan": {"lattice_angstrom": [[9.567, 5.524, 0.0], [-9.567, 5.524, 0.0], [0.0, 0.0, 47.749]], "sites_fractional": [["Ga", 0.0094, 0.4999, 0.5889], ["Ga", 0.1534, 0.8236, 0.5897], ["Ga", 0.0073, 0.0142, 0.5899], ["Ga", 0.1711, 0.3372, 0.5819], ["Ga", 0.3446, 0.6831, 0.5921], ["Ga", 0.3436, 0.1659, 0.5877], ["Ga", 0.4862, 0.4888, 0.59], ["Ga", 0.6787, 0.8294, 0.5916], ["Ga", 0.5033, 0.0008, 0.5815], ["Ga", 0.6753, 0.3489, 0.589], ["Ga", 0.8364, 0.6663, 0.581], ["Ga", 0.8189, 0.1548, 0.5932], ["N", 0.1726, 0.6684, 0.575], ["N", 0.3284, 0.9908, 0.5743], ["N", 0.1769, 0.171, 0.574], ["N", 0.3338, 0.5105, 0.5741], ["N", 0.5149, 0.8376, 0.5746], ["N", 0.503, 0.3349, 0.5737], ["N", 0.661, 0.6573, 0.5752], ["N", 0.8354, 0.0001, 0.5761], ["N", 0.6675, 0.1749, 0.5745], ["N", 0.8468, 0.5044, 0.5727], ["N", 0.9984, 0.8428, 0.5735], ["N", 0.9947, 0.3239, 0.5756], ["Ga", 0.168, 0.6669, 0.5343], ["Ga", 0.3312, 0.9983, 0.5331], ["Ga", 0.1678, 0.1659, 0.5329], ["Ga", 0.3349, 0.5035, 0.5332], ["Ga", 0.5017, 0.8318, 0.5335], ["Ga", 0.5008, 0.334, 0.5335], ["Ga", 0.6639, 0.6655, 0.5336], ["Ga", 0.8333, 0.0001, 0.5348], ["Ga", 0.6688, 0.1696, 0.5334], ["Ga", 0.8351, 0.4991, 0.5324], ["Ga", 0.0015, 0.8365, 0.5328], ["Ga", 0.9972, 0.3316, 0.5338], ["N", 0.0, 0.5, 0.5198], ["N", 0.1667, 0.8333, 0.5198], ["N", 0.0, 0.0, 0.5198], ["N", 0.1667, 0.3333, 0.5198], ["N", 0.3333, 0.6667, 0.5198], ["N", 0.3333, 0.1667, 0.5198], ["N", 0.5, 0.5, 0.5198], ["N", 0.6667, 0.8333, 0.5198], ["N", 0.5, 0.0, 0.5198], ["N", 0.6667, 0.3333, 0.5198], ["N", 0.8333, 0.6667, 0.5198], ["N", 0.8333, 0.1667, 0.5198], ["Ga", 0.0, 0.5, 0.4788], ["Ga", 0.1667, 0.8333, 0.4788], ["Ga", 0.0, 0.0, 0.4788], ["Ga", 0.1667, 0.3333, 0.4788], ["Ga", 0.3333, 0.6667, 0.4788], ["Ga", 0.3333, 0.1667, 0.4788], ["Ga", 0.5, 0.5, 0.4788], ["Ga", 0.6667, 0.8333, 0.4788], ["Ga", 0.5, 0.0, 0.4788], ["Ga", 0.6667, 0.3333, 0.4788], ["Ga", 0.8333, 0.6667, 0.4788], ["Ga", 0.8333, 0.1667, 0.4788], ["N", 0.1667, 0.6667, 0.4654], ["N", 0.3333, 1.0, 0.4654], ["N", 0.1667, 0.1667, 0.4654], ["N", 0.3333, 0.5, 0.4654], ["N", 0.5, 0.8333, 0.4654], ["N", 0.5, 0.3333, 0.4654], ["N", 0.6667, 0.6667, 0.4654], ["N", 0.8333, 1.0, 0.4654], ["N", 0.6667, 0.1667, 0.4654], ["N", 0.8333, 0.5, 0.4654], ["N", 0.0, 0.8333, 0.4654], ["N", 1.0, 0.3333, 0.4654], ["Ga", 0.1667, 0.6667, 0.4244], ["Ga", 0.3333, 1.0, 0.4244], ["Ga", 0.1667, 0.1667, 0.4244], ["Ga", 0.3333, 0.5, 0.4244], ["Ga", 0.5, 0.8333, 0.4244], ["Ga", 0.5, 0.3333, 0.4244], ["Ga", 0.6667, 0.6667, 0.4244], ["Ga", 0.8333, 1.0, 0.4244], ["Ga", 0.6667, 0.1667, 0.4244], ["Ga", 0.8333, 0.5, 0.4244], ["Ga", 0.0, 0.8333, 0.4244], ["Ga", 1.0, 0.3333, 0.4244], ["N", 0.0, 0.5, 0.411], ["N", 0.1667, 0.8333, 0.411], ["N", 0.0, 0.0, 0.411], ["N", 0.1667, 0.3333, 0.411], ["N", 0.3333, 0.6667, 0.411], ["N", 0.3333, 0.1667, 0.411], ["N", 0.5, 0.5, 0.411], ["N", 0.6667, 0.8333, 0.411], ["N", 0.5, 0.0, 0.411], ["N", 0.6667, 0.3333, 0.411], ["N", 0.8333, 0.6667, 0.411], ["N", 0.8333, 0.1667, 0.411], ["Ga", 0.0, 0.5, 0.37], ["Ga", 0.1667, 0.8333, 0.37], ["Ga", 0.0, 0.0, 0.37], ["Ga", 0.1667, 0.3333, 0.37], ["Ga", 0.3333, 0.6667, 0.37], ["Ga", 0.3333, 0.1667, 0.37], ["Ga", 0.5, 0.5, 0.37], ["Ga", 0.6667, 0.8333, 0.37], ["Ga", 0.5, 0.0, 0.37], ["Ga", 0.6667, 0.3333, 0.37], ["Ga", 0.8333, 0.6667, 0.37], ["Ga", 0.8333, 0.1667, 0.37], ["N", 0.1667, 0.6667, 0.3566], ["N", 0.3333, 1.0, 0.3566], ["N", 0.1667, 0.1667, 0.3566], ["N", 0.3333, 0.5, 0.3566], ["N", 0.5, 0.8333, 0.3566], ["N", 0.5, 0.3333, 0.3566], ["N", 0.6667, 0.6667, 0.3566], ["N", 0.8333, 1.0, 0.3566], ["N", 0.6667, 0.1667, 0.3566], ["N", 0.8333, 0.5, 0.3566], ["N", 0.0, 0.8333, 0.3566], ["N", 1.0, 0.3333, 0.3566], ["H", 0.3333, 1.0, 0.3353], ["H", 0.1667, 0.1667, 0.3353], ["H", 0.3333, 0.5, 0.3353], ["H", 0.5, 0.8333, 0.3353], ["H", 0.6667, 0.6667, 0.3353], ["H", 0.6667, 0.1667, 0.3353], ["H", 0.8333, 0.5, 0.3353], ["H", 0.0, 0.8333, 0.3353], ["H", 1.0, 0.3333, 0.3353], ["Ga", 0.0079, 0.5018, 0.0028], ["Ga", 0.1626, 0.8277, 0.0006], ["Ga", 0.997, 0.998, 0.0069], ["Ga", 0.1574, 0.3313, 0.9973], ["Ga", 0.3581, 0.6793, 0.9988], ["Ga", 0.3353, 0.1655, 0.9966], ["Ga", 0.4865, 0.486, 0.0006], ["Ga", 0.6388, 0.8155, 0.9976], ["Ga", 0.4955, 0.0054, 0.9969], ["Ga", 0.6837, 0.3366, 0.9974], ["Ga", 0.8203, 0.6736, 0.9978], ["Ga", 0.8215, 0.1493, 0.0013], ["N", 0.1782, 0.6693, 0.013], ["N", 0.326, 0.9982, 0.0128], ["N", 0.1666, 0.1687, 0.0118], ["N", 0.3233, 0.4961, 0.0131], ["N", 0.5015, 0.8483, 0.0158], ["N", 0.5059, 0.3277, 0.0121], ["N", 0.6517, 0.6588, 0.0135], ["N", 0.8221, 0.9826, 0.0134], ["N", 0.6652, 0.166, 0.0135], ["N", 0.8399, 0.5106, 0.0122], ["N", 0.9958, 0.8297, 0.0136], ["N", 0.9912, 0.3237, 0.0133], ["Ga", 0.1703, 0.668, 0.0541], ["Ga", 0.3338, 0.0004, 0.0534], ["Ga", 0.1698, 0.1696, 0.0541], ["Ga", 0.3317, 0.5001, 0.0539], ["Ga", 0.5003, 0.8359, 0.055], ["Ga", 0.5017, 0.3323, 0.0532], ["Ga", 0.6646, 0.6661, 0.054], ["Ga", 0.8293, 0.997, 0.0548], ["Ga", 0.6649, 0.1663, 0.0539], ["Ga", 0.8329, 0.5011, 0.0536], ["Ga", 0.9994, 0.8308, 0.0549], ["Ga", 0.9992, 0.3316, 0.0542], ["N", 0.0, 0.5, 0.0678], ["N", 0.1667, 0.8333, 0.0678], ["N", 0.0, 0.0, 0.0678], ["N", 0.1667, 0.3333, 0.0678], ["N", 0.3333, 0.6667, 0.0678], ["N", 0.3333, 0.1667, 0.0678], ["N", 0.5, 0.5, 0.0678], ["N", 0.6667, 0.8333, 0.0678], ["N", 0.5, 0.0, 0.0678], ["N", 0.6667, 0.3333, 0.0678], ["N", 0.8333, 0.6667, 0.0678], ["N", 0.8333, 0.1667, 0.0678], ["Ga", 0.0, 0.5, 0.1088], ["Ga", 0.1667, 0.8333, 0.1088], ["Ga", 0.0, 0.0, 0.1088], ["Ga", 0.1667, 0.3333, 0.1088], ["Ga", 0.3333, 0.6667, 0.1088], ["Ga", 0.3333, 0.1667, 0.1088], ["Ga", 0.5, 0.5, 0.1088], ["Ga", 0.6667, 0.8333, 0.1088], ["Ga", 0.5, 0.0, 0.1088], ["Ga", 0.6667, 0.3333, 0.1088], ["Ga", 0.8333, 0.6667, 0.1088], ["Ga", 0.8333, 0.1667, 0.1088], ["N", 0.1667, 0.6667, 0.1222], ["N", 0.3333, 1.0, 0.1222], ["N", 0.1667, 0.1667, 0.1222], ["N", 0.3333, 0.5, 0.1222], ["N", 0.5, 0.8333, 0.1222], ["N", 0.5, 0.3333, 0.1222], ["N", 0.6667, 0.6667, 0.1222], ["N", 0.8333, 1.0, 0.1222], ["N", 0.6667, 0.1667, 0.1222], ["N", 0.8333, 0.5, 0.1222], ["N", 0.0, 0.8333, 0.1222], ["N", 1.0, 0.3333, 0.1222], ["Ga", 0.1667, 0.6667, 0.1632], ["Ga", 0.3333, 1.0, 0.1632], ["Ga", 0.1667, 0.1667, 0.1632], ["Ga", 0.3333, 0.5, 0.1632], ["Ga", 0.5, 0.8333, 0.1632], ["Ga", 0.5, 0.3333, 0.1632], ["Ga", 0.6667, 0.6667, 0.1632], ["Ga", 0.8333, 1.0, 0.1632], ["Ga", 0.6667, 0.1667, 0.1632], ["Ga", 0.8333, 0.5, 0.1632], ["Ga", 0.0, 0.8333, 0.1632], ["Ga", 1.0, 0.3333, 0.1632], ["N", 0.0, 0.5, 0.1766], ["N", 0.1667, 0.8333, 0.1766], ["N", 0.0, 0.0, 0.1766], ["N", 0.1667, 0.3333, 0.1766], ["N", 0.3333, 0.6667, 0.1766], ["N", 0.3333, 0.1667, 0.1766], ["N", 0.5, 0.5, 0.1766], ["N", 0.6667, 0.8333, 0.1766], ["N", 0.5, 0.0, 0.1766], ["N", 0.6667, 0.3333, 0.1766], ["N", 0.8333, 0.6667, 0.1766], ["N", 0.8333, 0.1667, 0.1766], ["Ga", 0.0, 0.5, 0.2176], ["Ga", 0.1667, 0.8333, 0.2176], ["Ga", 0.0, 0.0, 0.2176], ["Ga", 0.1667, 0.3333, 0.2176], ["Ga", 0.3333, 0.6667, 0.2176], ["Ga", 0.3333, 0.1667, 0.2176], ["Ga", 0.5, 0.5, 0.2176], ["Ga", 0.6667, 0.8333, 0.2176], ["Ga", 0.5, 0.0, 0.2176], ["Ga", 0.6667, 0.3333, 0.2176], ["Ga", 0.8333, 0.6667, 0.2176], ["Ga", 0.8333, 0.1667, 0.2176], ["N", 0.1667, 0.6667, 0.231], ["N", 0.3333, 1.0, 0.231], ["N", 0.1667, 0.1667, 0.231], ["N", 0.3333, 0.5, 0.231], ["N", 0.5, 0.8333, 0.231], ["N", 0.5, 0.3333, 0.231], ["N", 0.6667, 0.6667, 0.231], ["N", 0.8333, 1.0, 0.231], ["N", 0.6667, 0.1667, 0.231], ["N", 0.8333, 0.5, 0.231], ["N", 0.0, 0.8333, 0.231], ["N", 1.0, 0.3333, 0.231], ["H", 0.3333, 1.0, 0.2523], ["H", 0.1667, 0.1667, 0.2523], ["H", 0.3333, 0.5, 0.2523], ["H", 0.5, 0.8333, 0.2523], ["H", 0.6667, 0.6667, 0.2523], ["H", 0.6667, 0.1667, 0.2523], ["H", 0.8333, 0.5, 0.2523], ["H", 0.0, 0.8333, 0.2523], ["H", 1.0, 0.3333, 0.2523], ["O", 0.0252, 0.3516, 0.8466], ["Y", 0.2224, 0.461, 0.8717], ["Y", 0.8397, 0.3333, 0.6517], ["O", 0.4295, 0.4395, 0.9644], ["Y", 0.4207, 0.4294, 0.7098], ["O", 0.7525, 0.1259, 0.8229], ["O", 0.911, 0.6643, 0.9036], ["O", 0.9354, 0.0856, 0.7106], ["O", 0.0217, 0.2754, 0.6663], ["Y", 0.4636, 0.2791, 0.8718], ["N", 0.3357, 0.1581, 0.9567], ["O", 0.5789, 0.2093, 0.669], ["Y", 0.676, 0.2821, 0.818], ["N", 0.0288, 0.4501, 0.9094], ["N", 0.4075, 0.4348, 0.6269], ["Y", 0.9652, 0.5417, 0.8755], ["O", 0.7882, 0.1701, 0.9139], ["N", 0.824, 0.3035, 0.709], ["Y", 0.2818, 0.3024, 0.9321], ["O", 0.5234, 0.1128, 0.7854], ["N", 0.3861, 0.7464, 0.6302], ["N", 0.8828, 0.0044, 0.8652], ["N", 0.144, 0.679, 0.736], ["Y", 0.896, 0.8375, 0.9218], ["Y", 0.0126, 0.7659, 0.7112], ["N", 0.6108, 0.5067, 0.6784], ["N", 0.3116, 0.24, 0.6767], ["Y", 0.876, 0.9195, 0.8139], ["Y", 0.512, 0.6642, 0.6552], ["Hf", 0.5214, 0.3384, 0.6478], ["O", 0.4874, 0.99, 0.7276], ["O", 0.1854, 0.6666, 0.8609], ["Hf", 0.5654, 0.862, 0.7209], ["Y", 0.9691, 0.2867, 0.8018], ["O", 0.6823, 0.8976, 0.7548], ["Y", 0.5597, 0.6092, 0.9362], ["O", 0.137, 0.8035, 0.9614], ["Y", 0.5284, 0.9827, 0.6517], ["O", 0.3401, 0.5254, 0.9137], ["Y", 0.854, 0.0003, 0.6612], ["O", 0.3139, 0.0636, 0.8579], ["Hf", 0.6844, 0.8633, 0.8704], ["O", 0.7597, 0.699, 0.7959], ["O", 0.0602, 0.942, 0.8316], ["Y", 0.2669, 0.5729, 0.7499], ["Y", 0.2555, 0.9869, 0.8148], ["O", 0.5171, 0.379, 0.9146], ["Y", 0.5735, 0.9386, 0.8003], ["O", 0.0461, 0.0784, 0.6276], ["Y", 0.1683, 0.9897, 0.6497], ["Y", 0.9755, 0.5845, 0.7702], ["O", 0.3924, 0.7681, 0.7756], ["Y", 0.1714, 0.6805, 0.6515], ["O", 0.7589, 0.3515, 0.8612], ["O", 0.0303, 0.4833, 0.6269], ["O", 0.0358, 0.5047, 0.9644], ["O", 0.7164, 0.7924, 0.6289], ["Hf", 0.917, 0.2987, 0.943], ["O", 0.1271, 0.9875, 0.9138], ["O", 0.957, 0.8665, 0.6727], ["O", 0.307, 0.9164, 0.6697], ["Y", 0.7119, 0.7005, 0.7537], ["Y", 0.254, 0.6703, 0.817], ["O", 0.1457, 0.777, 0.7939], ["Hf", 0.7415, 0.4468, 0.7035], ["O", 0.3721, 0.1467, 0.625], ["N", 0.9179, 0.5709, 0.6783], ["O", 0.1759, 0.3526, 0.7311], ["O", 0.25, 0.0908, 0.7755], ["Y", 0.8415, 0.6626, 0.6479], ["N", 0.6863, 0.8016, 0.91], ["Y", 0.4465, 0.2845, 0.7755], ["O", 0.2561, 0.2767, 0.8817], ["Y", 0.2284, 0.6094, 0.9356], ["O", 0.112, 0.3076, 0.9579], ["N", 0.7083, 0.4235, 0.6258], ["N", 0.6229, 0.8879, 0.6798], ["N", 0.7521, 0.1132, 0.6307], ["Y", 0.8301, 0.1941, 0.8692], ["Hf", 0.538, 0.2306, 0.9392], ["Y", 0.2829, 0.8848, 0.7553], ["O", 0.5971, 0.9736, 0.8798], ["O", 0.8112, 0.1057, 0.9635], ["Hf", 0.2766, 0.9587, 0.9376], ["O", 0.3051, 0.8132, 0.9155], ["Hf", 0.2311, 0.3316, 0.6532], ["O", 0.8185, 0.5819, 0.7348], ["Y", 0.4009, 0.1088, 0.7014], ["O", 0.4509, 0.1074, 0.9052], ["N", 0.0784, 0.7846, 0.6263], ["Y", 0.067, 0.0636, 0.747], ["Y", 0.8957, 0.571, 0.9446], ["O", 0.6388, 0.8062, 0.8286], ["O", 0.199, 0.9776, 0.7223], ["N", 0.4943, 0.7378, 0.9651], ["Y", 0.6778, 0.2091, 0.7473], ["O", 0.4744, 0.6552, 0.7227], ["N", 0.8003, 0.6954, 0.9587], ["Y", 0.5369, 0.5646, 0.814], ["O", 0.1233, 0.501, 0.7861], ["O", 0.3566, 0.5566, 0.8358], ["Hf", 0.9973, 0.2806, 0.7074], ["O", 0.9337, 0.8462, 0.7459], ["Y", 0.6247, 0.965, 0.9336], ["Y", 0.1103, 0.0566, 0.871], ["O", 0.3105, 0.499, 0.6764], ["N", 0.5102, 0.3497, 0.823], ["O", 0.4809, 0.5013, 0.7696], ["N", 0.7392, 0.3426, 0.9573], ["O", 0.3995, 0.8952, 0.8282], ["N", 0.5425, 0.3011, 0.7302], ["Y", 0.3748, 0.9104, 0.8742], ["N", 0.4855, 0.0261, 0.9575], ["O", 0.9753, 0.1034, 0.7857], ["N", 0.8208, 0.3567, 0.7818]]}, "definitions": "The barrier for holes is the channel's valence edge less the insulator's, and that for electrons is the insulator's conduction edge less the channel's. By our own rule, the glass's valence edge passes over one filled level for every 20 anions, which in oxides usually puts it 0.2 to 0.7 eV under the highest, and with nitrogen can put it further. Its conduction edge passes over up to as many empty levels that are spread over fewer than ten atoms.", "run_times": ["r²SCAN and HSE06 on the channel's crystal (4 atoms): 11 s on 16 vCPUs (Intel Xeon).", "melt, quench and vibrations of the glass with PET-MAD, 6 runs (98 atoms): 739 to 2,068 s each on 4 vCPUs (AMD EPYC, Intel Xeon).", "r²SCAN relaxation of the glass in the DFT code, 6 runs (98 atoms): 296 to 1,064 s each on 16 vCPUs (AMD EPYC, Intel Xeon).", "levels of the glass in the DFT code, once with HSE06 and twice with dielectric-dependent PBE0, 6 runs (98 atoms): 230 to 785 s each on 16 vCPUs (AMD EPYC, Intel Xeon).", "melt and quench of the insulator on the channel with PET-MAD, 10 runs (283 atoms): 484 to 1,239 s each on 16 vCPUs (AMD EPYC, Intel Xeon).", "r²SCAN relaxation of the stack in the DFT code, 10 runs (373 atoms): 462 to 1,413 s each on 16 vCPUs (Intel Xeon)."]}